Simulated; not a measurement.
{"formula": "CrNb2Se4", "space_group": "C2/m", "property": "altermagnetism and spin splitting", "method": {"name": "r²SCAN", "program": "dft", "known_error": "Its classing of a given order agreed with a second analysis for all 137 antiferromagnets in our tests, so it is as sure as the calculated order and structure."}, "notes": ["The remaining notes are on the crystal's structure and ground state.", "Without a U, r²SCAN can turn an insulating sulfide or selenide with moments into a metal, as r²SCAN did GaV₄S₈ in our tests, though most such metals had no gap in HSE06 either.", "r²SCAN can give a metal moments that are too large, or that the real one lacks, and can choose the wrong order.", "r²SCAN puts the magnetic metals Cr, Fe and Co too low in energy beside many of their compounds, so this crystal's energy above the hull may be too high."], "structure": {"cell": {"a": 13.764, "b": 3.517, "c": 6.364, "beta": 115.2}, "sites": [["Cr", "2a", 0, 0, 0], ["Nb", "4i", 0.2568, 0, 0.3232], ["Se", "4i", 0.1022, 0, 0.4501], ["Se", "4i", 0.3635, 0, 0.0197]], "relaxed_in": "r²SCAN", "starting_structure": "a measured one from the Crystallography Open Database"}, "values": {"is_altermagnet": false, "largest_spin_moment_within_a_sphere_μB": 3.28}, "ground_state": {"method": "r²SCAN", "program": "dft", "energy_above_hull_meV_per_atom": 19, "magnetic_order": "antiferromagnetic"}, "notes_on_the_results": {"notes": ["In the calculated order, spins are parallel out to 3.52 Å, and opposed in all of the Cr–Cr pairs at 6.36 Å and in none at 7.03 Å. The real crystal's pattern can be another.", "It isn't an altermagnet, since a translation takes one spin's atoms to the other's, which makes the two spins' bands the same at every k-point. None of the orders that were searched is one."]}}